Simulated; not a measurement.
{"series": "Permittivity and gap: rutile TiO₂ with n times 1 Mg for Ti and 2 Ta for Ti, in the lowest arrangement found, stress-free", "what_changes": "the share", "about": "These values are gathered from the members' own records, and the series may have further members that aren't given here. A pair of members is compared in the methods that have both. The methods disagree on it if two put it in opposite orders, each by more than any stated margin, and it's otherwise too close to tell if one is within that margin. Signs are counted likewise. A percentage is null where the mean size is within the margin. Agreement between methods doesn't show that they're right.", "quantities": [{"quantity": "1000 over the mean static permittivity", "methods_and_checks": [{"for": ["n = 0"], "about": "DFT in VASP at 0 K, in small ordered cells, from structures that the learned potential PET-MAD proposed. Each functional has its own relaxations. A ferroelectric cell's permittivity is that of one frozen domain. So a dopant or strain that makes it more polar can lower it here, and yet raise it at room temperature, by bringing the Curie point nearer. No such permittivity has a check against measurements. Of the checks against measurements that bear on such cells, r²SCAN+rVV10 passed 1 and missed 2, as the members' records say. Undoped rutile TiO₂ is much too soft here. Its permittivity in r²SCAN+rVV10 is about 270 along a and 440 along c, against a measured 90 and 167 at room temperature, and 115 and 251 at 4 K (Samara and Peercy). So it probably turns polar too readily with strain or dopants. In PBEsol even the stress-free crystal distorts, by its vibration at (½, ½, ¼), which the real one doesn't."}, {"for": ["n = 1 in 16 formula units, Ti₁₃MgTa₂O₃₂", "n = 1 in 8 formula units, Ti₅MgTa₂O₁₆", "n = 2 in 12 formula units, Ti₆Mg₂Ta₄O₂₄", "n = 4 in 12 formula units, Mg₄Ta₈O₂₄"], "about": "DFT in VASP at 0 K, in small ordered cells, from structures that the learned potential PET-MAD proposed. Each functional has its own relaxations. A ferroelectric cell's permittivity is that of one frozen domain. So a dopant or strain that makes it more polar can lower it here, and yet raise it at room temperature, by bringing the Curie point nearer. No such permittivity has a check against measurements. Of the checks against measurements that bear on such cells, r²SCAN+rVV10 passed 1 and missed 3, as the members' records say. It missed the check of changes with doping and alloying. A doped cell is one arrangement in one shape of cell, either of which can decide the sign of a change. Undoped rutile TiO₂ is much too soft here. Its permittivity in r²SCAN+rVV10 is about 270 along a and 440 along c, against a measured 90 and 167 at room temperature, and 115 and 251 at 4 K (Samara and Peercy). So it probably turns polar too readily with strain or dopants. In PBEsol even the stress-free crystal distorts, by its vibration at (½, ½, ¼), which the real one doesn't."}], "members": [{"member": "n = 0", "note": "Its own record lists a doubt.", "r²SCAN+rVV10": 3.1, "PBEsol": 2.1, "LDA": 4.1}, {"member": "n = 1 in 16 formula units, Ti₁₃MgTa₂O₃₂", "note": "By formal charges, its ions' shifts give a polarisation in µC/cm² of 2.7 in r²SCAN+rVV10, 7 in PBEsol and 1.5 in the LDA. Its own record lists a doubt.", "r²SCAN+rVV10": 3.6, "PBEsol": 5.0, "LDA": 4.2}, {"member": "n = 1 in 8 formula units, Ti₅MgTa₂O₁₆", "note": "As the cell repeats, its added Ta and Mg atoms form an endless network of sites under 4.7 Å apart. By formal charges, its ions' shifts give a polarisation in µC/cm² of 5.9 in r²SCAN+rVV10, 9.2 in PBEsol and 3 in the LDA. Its own record lists a doubt.", "r²SCAN+rVV10": 7.4, "PBEsol": 6.7, "LDA": 4.2}, {"member": "n = 2 in 12 formula units, Ti₆Mg₂Ta₄O₂₄", "note": "As the cell repeats, its added Mg and Ta atoms form an endless network of sites under 4.7 Å apart.", "r²SCAN+rVV10": 8.6, "PBEsol": 5.2}, {"member": "n = 4 in 12 formula units, Mg₄Ta₈O₂₄", "note": "As the cell repeats, its added Ta and Mg atoms form an endless network of sites under 4.7 Å apart.", "r²SCAN+rVV10": 33.9, "PBEsol": 32.2, "LDA": 34.4}], "agreement": {"margin": 0.5, "all methods": {"on_each_member's_sign": {"agree": 5, "disagree": 0}, "on_each_pair's_order": {"agree": 5, "disagree": 1, "too_close_to_tell": 4}}, "PBEsol against r²SCAN+rVV10": {"on_each_member's_sign": {"agree": 5, "disagree": 0}, "on_each_pair's_order": {"agree": 7, "disagree": 1, "too_close_to_tell": 2}, "mean_difference": -1.08, "mean_absolute_difference_as_percent_of_the_mean_size": 14.5, "mean_absolute_difference_in_changes_between_members_as_percent_of_their_mean_size": 15.9}, "LDA against r²SCAN+rVV10": {"on_each_member's_sign": {"agree": 4, "disagree": 0}, "on_each_pair's_order": {"agree": 3, "disagree": 0, "too_close_to_tell": 3}, "mean_difference": -0.275, "mean_absolute_difference_as_percent_of_the_mean_size": 11.0, "mean_absolute_difference_in_changes_between_members_as_percent_of_their_mean_size": 13.2}}}, {"quantity": "the permittivity between fields of ±1 MV/cm along the most polarisable axis", "methods_and_checks": [{"for": ["n = 0"], "about": "DFT in VASP at 0 K, in small ordered cells, from structures that the learned potential PET-MAD proposed. Each functional has its own relaxations. Of the checks against measurements that bear on such cells, r²SCAN+rVV10 passed none and missed 1, as the members' records say."}, {"for": ["n = 1 in 16 formula units, Ti₁₃MgTa₂O₃₂", "n = 1 in 8 formula units, Ti₅MgTa₂O₁₆", "n = 2 in 12 formula units, Ti₆Mg₂Ta₄O₂₄", "n = 4 in 12 formula units, Mg₄Ta₈O₂₄"], "about": "DFT in VASP at 0 K, in small ordered cells, from structures that the learned potential PET-MAD proposed. Each functional has its own relaxations. Of the checks against measurements that bear on such cells, r²SCAN+rVV10 passed none and missed 1, as the members' records say. A doped cell is one arrangement in one shape of cell, either of which can decide the sign of a change."}], "members": [{"member": "n = 0", "note": "Its own record lists a doubt.", "r²SCAN+rVV10": 304.0, "PBEsol": 415.0, "LDA": 272.0}, {"member": "n = 1 in 16 formula units, Ti₁₃MgTa₂O₃₂", "note": "The field switches it in PBEsol. Its own record lists a doubt.", "r²SCAN+rVV10": 247.0, "PBEsol": 319.0, "LDA": 225.0}, {"member": "n = 1 in 8 formula units, Ti₅MgTa₂O₁₆", "note": "As the cell repeats, its added Ta and Mg atoms form an endless network of sites under 4.7 Å apart. Its own record lists a doubt.", "r²SCAN+rVV10": 136.0, "PBEsol": 175.0, "LDA": 130.0}, {"member": "n = 2 in 12 formula units, Ti₆Mg₂Ta₄O₂₄", "note": "As the cell repeats, its added Mg and Ta atoms form an endless network of sites under 4.7 Å apart.", "r²SCAN+rVV10": 108.0, "PBEsol": 134.0}, {"member": "n = 4 in 12 formula units, Mg₄Ta₈O₂₄", "note": "As the cell repeats, its added Ta and Mg atoms form an endless network of sites under 4.7 Å apart.", "r²SCAN+rVV10": 30.7, "PBEsol": 32.0, "LDA": 30.2}], "agreement": {"margin": 8.2, "all methods": {"on_each_member's_sign": {"agree": 5, "disagree": 0}, "on_each_pair's_order": {"agree": 10, "disagree": 0}}, "PBEsol against r²SCAN+rVV10": {"on_each_member's_sign": {"agree": 5, "disagree": 0}, "on_each_pair's_order": {"agree": 10, "disagree": 0}, "mean_difference": 49.9, "mean_absolute_difference_as_percent_of_the_mean_size": 30.2, "mean_absolute_difference_in_changes_between_members_as_percent_of_their_mean_size": 38.7}, "LDA against r²SCAN+rVV10": {"on_each_member's_sign": {"agree": 4, "disagree": 0}, "on_each_pair's_order": {"agree": 6, "disagree": 0}, "mean_difference": -15.1, "mean_absolute_difference_as_percent_of_the_mean_size": 8.4, "mean_absolute_difference_in_changes_between_members_as_percent_of_their_mean_size": 11.9}}}, {"quantity": "the gap, in eV", "methods_and_checks": [{"for": ["n = 0"], "about": "DFT in VASP at 0 K, in small ordered cells, from structures that the learned potential PET-MAD proposed. Each functional has its own relaxations, but for the hybrids and any G₀W₀, which are on the r²SCAN+rVV10 structures. Of the checks against measurements that bear on such cells, HSE06 passed 1 and missed none, as the members' records say."}, {"for": ["n = 1 in 16 formula units, Ti₁₃MgTa₂O₃₂", "n = 1 in 8 formula units, Ti₅MgTa₂O₁₆", "n = 2 in 12 formula units, Ti₆Mg₂Ta₄O₂₄", "n = 4 in 12 formula units, Mg₄Ta₈O₂₄"], "about": "DFT in VASP at 0 K, in small ordered cells, from structures that the learned potential PET-MAD proposed. Each functional has its own relaxations, but for the hybrids and any G₀W₀, which are on the r²SCAN+rVV10 structures. Of the checks against measurements that bear on such cells, HSE06 passed 1 and missed none, as the members' records say. A doped cell is one arrangement in one shape of cell, either of which can decide the sign of a change."}], "members": [{"member": "n = 0", "note": "Its own record lists a doubt.", "r²SCAN+rVV10": 2.21, "PBEsol": 1.87, "LDA": 1.84, "HSE06": 3.4, "dielectric-dependent hybrid": 3.0, "G₀W₀": 3.56}, {"member": "n = 1 in 16 formula units, Ti₁₃MgTa₂O₃₂", "note": "Its own record lists a doubt.", "r²SCAN+rVV10": 2.22, "PBEsol": 1.91, "LDA": 1.83, "HSE06": 3.4, "dielectric-dependent hybrid": 3.12}, {"member": "n = 1 in 8 formula units, Ti₅MgTa₂O₁₆", "note": "As the cell repeats, its added Ta and Mg atoms form an endless network of sites under 4.7 Å apart. Its own record lists a doubt.", "r²SCAN+rVV10": 2.44, "PBEsol": 2.08, "LDA": 2.04, "HSE06": 3.63, "dielectric-dependent hybrid": 3.44}, {"member": "n = 2 in 12 formula units, Ti₆Mg₂Ta₄O₂₄", "note": "As the cell repeats, its added Mg and Ta atoms form an endless network of sites under 4.7 Å apart.", "r²SCAN+rVV10": 2.55, "PBEsol": 2.15, "LDA": 2.15, "HSE06": 3.78, "dielectric-dependent hybrid": 3.65}, {"member": "n = 4 in 12 formula units, Mg₄Ta₈O₂₄", "note": "As the cell repeats, its added Ta and Mg atoms form an endless network of sites under 4.7 Å apart.", "r²SCAN+rVV10": 3.4, "PBEsol": 2.92, "LDA": 2.92, "HSE06": 4.43, "dielectric-dependent hybrid": 4.69}], "agreement": {"margin": 0.02, "all methods": {"on_each_member's_sign": {"agree": 5, "disagree": 0}, "on_each_pair's_order": {"agree": 9, "disagree": 0, "too_close_to_tell": 1}}, "PBEsol against r²SCAN+rVV10": {"on_each_member's_sign": {"agree": 5, "disagree": 0}, "on_each_pair's_order": {"agree": 9, "disagree": 0, "too_close_to_tell": 1}, "mean_difference": -0.378, "mean_absolute_difference_as_percent_of_the_mean_size": 14.7, "mean_absolute_difference_in_changes_between_members_as_percent_of_their_mean_size": 14.8}, "LDA against r²SCAN+rVV10": {"on_each_member's_sign": {"agree": 5, "disagree": 0}, "on_each_pair's_order": {"agree": 9, "disagree": 0, "too_close_to_tell": 1}, "mean_difference": -0.408, "mean_absolute_difference_as_percent_of_the_mean_size": 15.9, "mean_absolute_difference_in_changes_between_members_as_percent_of_their_mean_size": 8.5}, "HSE06 against r²SCAN+rVV10": {"on_each_member's_sign": {"agree": 5, "disagree": 0}, "on_each_pair's_order": {"agree": 9, "disagree": 0, "too_close_to_tell": 1}, "mean_difference": 1.16, "mean_absolute_difference_as_percent_of_the_mean_size": 45.4, "mean_absolute_difference_in_changes_between_members_as_percent_of_their_mean_size": 15.1}, "dielectric-dependent hybrid against r²SCAN+rVV10": {"on_each_member's_sign": {"agree": 5, "disagree": 0}, "on_each_pair's_order": {"agree": 9, "disagree": 0, "too_close_to_tell": 1}, "mean_difference": 1.02, "mean_absolute_difference_as_percent_of_the_mean_size": 39.6, "mean_absolute_difference_in_changes_between_members_as_percent_of_their_mean_size": 44.3}}}]}